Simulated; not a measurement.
{"formula": "Sr2IrCu3Sn4", "space_group": "P-4m2", "property": "Mössbauer parameters", "of": {"nucleus": "193Ir"}, "method": {"name": "r²SCAN", "program": "dft", "known_error": "These runs use's own PAW data, which differ from the ground state's."}, "notes": ["Spin–orbit coupling is left out, which can move the gradients at and beside Ir and Sn. In our tests it moved some heavy elements' by next to nothing, and Bi's in Bi₂Se₃ by over half."], "structure": {"cell": {"a": 4.537, "c": 10.791}, "sites": [["Sr", "2g", 0, 0.5, 0.2431], ["Ir", "1a", 0, 0, 0], ["Cu", "1b", 0.5, 0.5, 0], ["Cu", "2g", 0, 0.5, 0.6339], ["Sn", "1c", 0.5, 0.5, 0.5], ["Sn", "1d", 0, 0, 0.5], ["Sn", "2g", 0, 0.5, 0.8757]], "relaxed_in": "r²SCAN", "starting_structure": "a calculated one from the Alexandria database"}, "values": {"sites": {"Ir": {"isomer_shift_mm_per_s": -0.18, "quadrupole_splitting_mm_per_s": -0.48, "Vzz_1e21_V_per_m2": -3.13, "asymmetry": 0, "Vzz_axis": "along c"}}}, "ground_state": {"method": "r²SCAN", "program": "dft", "energy_above_hull_meV_per_atom": 58, "magnetic_order": "none"}, "notes_on_the_results": {"notes": ["The parameters are for atoms at rest. Velocities are for the γ ray of 73 keV. The splitting has the sign of eQVzz, for the ground level's tabulated quadrupole moment Q of +751 mb (Stone, IAEA, INDC(NDS)-0833, 2021).", "At Ir, a coarser mesh of k-points changes the quadrupole splitting by 0.04 mm/s.", "By Löwdin's projections in the DFT code, Ir's d orbitals hold 8.24 electrons, and dxy + dx²−y² − (dxz + dyz)/2 − dz² is −0.12, with z along the axis of Vzz. These counts move charge from anions to cations, so they compare only between sites with like neighbours, and to about 0.03 electron. A positive imbalance makes Vzz more positive, but uneven p orbitals, which aren't counted, often outweigh it.", "The isomer shift is against Ir metal, from the density at the nucleus by a straight line that is fitted to the measured shifts of 7 sites. So few sites make the known error itself unsure, and five of them are complex ions, which we calculated in salts of our own choice."]}, "run_times": {"this_property": ["r²SCAN single point with electric field gradients (10 atoms, 1,800 k-points): 4.1 min on 4 vCPUs (Intel Xeon).", "r²SCAN single point with electric field gradients on a coarser k-mesh as a check (10 atoms, 784 k-points): 52 s on 4 vCPUs (Intel Xeon).", "r²SCAN single point (10 atoms, 384 k-points): 48 s on 4 vCPUs (AMD EPYC).", "Together these used 23 vCPU-minutes."]}}